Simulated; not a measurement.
{"formula": "PbS", "space_group": "Fm-3m", "property": "large polarons", "method": {"name": "r²SCAN+rVV10, by Fröhlich's model and Feynman's solution of it, from the band masses, the Born charges and the vibrations at Γ, with the response to a field in r²SCAN", "program": "dft", "known_error": "In our tests on six simple semiconductors and halides, the electrons' coupling lay within 20% of the value that follows from measurements in five (listed by Devreese, arXiv:cond-mat/0004497) and was half of it in CuCl (whose measured phonon we took from memory), and holes, edges of d or f bands and compounds of Pb, Bi or Po weren't tested."}, "notes": ["Spin–orbit coupling is left out. Where the edge is made of the p, d or f levels of Pb, it can change a mass severalfold, and the other values change with the mass.", "Masses are in electron masses, at the polar phonons' energy from each band edge, and α is the Fröhlich coupling. The model leaves out short-range forces, which can trap a carrier whatever its α.", "The remaining notes are on the crystal's structure and ground state.", "The ground state's two gaps alone don't show whether spin–orbit coupling has inverted the bands.", "Without spin–orbit coupling, the gap in r²SCAN+rVV10 of a compound of Pb, Bi or Po can be far wider than the real one, as it is in PbTe and Bi₂Te₃.", "With spin–orbit coupling a gap in r²SCAN+rVV10 is usually too narrow, unless the bands are inverted, so it needn't be nearer the real one than the gap without."], "caution": "Some of these results are doubtful; see the notes after them.", "structure": {"cell": {"a": 5.941}, "sites": [["Pb", "4a", 0, 0, 0], ["S", "4b", 0.5, 0.5, 0.5]], "relaxed_in": "r²SCAN+rVV10", "starting_structure": "a measured one from the Crystallography Open Database"}, "values": {"electron_frohlich_coupling": 0.586, "electron_polaron_binding_meV": 16, "electron_polaron_mass_m_e": 0.19, "hole_frohlich_coupling": 0.539, "hole_polaron_binding_meV": 15, "hole_polaron_mass_m_e": 0.16, "mean_longitudinal_polar_phonon_meV": 28}, "ground_state": {"method": "r²SCAN+rVV10", "program": "dft", "energy_above_hull_meV_per_atom": 0, "magnetic_order": "none"}, "notes_on_the_results": {"notes": ["ε∞ is 14.36 and ε₀ is 193, and 1/ε∞ − 1/ε₀, as a mean over directions, is 0.0645. The longitudinal polar modes that screen most lie at about 28 meV.", "Electrons, at L: the conductivity mass is 0.17, and α uses ⟨√m⟩² = 0.17. Summed over the polar modes, α is 0.59, and with a mean phonon of 28 meV the length √(ħ/2mω) is 28.4 Å. The polaron is bound by 16.5 meV, and its mass is 0.19.", "Holes, at L: the conductivity mass is 0.14, and α uses ⟨√m⟩² = 0.14. Summed over the polar modes, α is 0.54, and with a mean phonon of 28 meV the length √(ħ/2mω) is 30.8 Å. The polaron is bound by 15.2 meV, and its mass is 0.16.", "With so narrow a calculated gap, ε∞ and a light band's mass can be far off, and the polarons' values with them.", "Spin–orbit coupling more than halves the gap in r²SCAN+rVV10, so these values, which leave it out, may be far off."]}, "run_times": {"this_property": ["r²SCAN+rVV10 finite-difference Γ-point phonons with their ground state (2 atoms, 9×9×9 k-mesh): 15 s on 4 vCPUs (Intel Xeon).", "r²SCAN+rVV10 finite-difference Γ-point phonons with their ground state (2 atoms, 14×14×14 k-mesh): 6 s on 16 vCPUs (Intel Xeon).", "r²SCAN DFPT permittivity and Born charges with their ground state (2 atoms, 9×9×9 k-mesh, 12×12×12 k-mesh for the field's response in a reduced basis): 71 s on 4 vCPUs (Intel Xeon).", "r²SCAN+rVV10 single point with band energies (2 atoms, 432 k-points, bands at 35 k-points): 2 s on 4 vCPUs (AMD EPYC).", "Together these used 7.5 vCPU-minutes."]}}